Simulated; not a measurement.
{"film": "amorphous SiO₂ of low density", "guest": "W", "charge": "+1", "method": "Plane-wave PAW DFT in our DFT code, at Γ, in fixed periodic cells with one added atom of the guest. Many starts were proposed by a learned potential, and r²SCAN found every structure here, with a cutoff of 330 eV, coarse grids and a held total spin. Energies are single points at those structures, with a free spin and the program's search for lower electronic states, in r²SCAN, r²SCAN+rVV10 and PBEsol at 570 eV, and in HSE06 and DD-PBE0 at 510 eV. (The cutoffs are smooth, and the program's warnings quote their upper ends, 10% higher.) Another method may prefer another site, spin or path than r²SCAN's. DD-PBE0 is PBE0 with 1/ε∞ of exact exchange, here 0.51. A full shell with a wide gap was tested for a magnetic state only in r²SCAN. There is no spin–orbit coupling, and no thermal or zero-point term. A cell's highest filled and lowest empty Kohn–Sham levels are given where they lie at the guest, shifted for its images, which can put them outside the gap.", "cells": "The film is modelled by 5 periodic cells, with no surface, which were chosen from 12 for a low energy and a wide gap. Each was built from chosen groups, with no dangling bond, by Wooten, Winer and Weaire's bond switching on our own rough springs, at a chosen 1.8 g/cm³, so its chemistry is assumed, and a deposited film has more defects. The learned potential PET-MAD-S 1.6 then relaxed each, with or without a brief anneal, and kept whichever of 60 or more local disturbances lowered it, and r²SCAN+rVV10 relaxed it to zero stress. This record uses 2 of them.", "check_against_measurements": "This film and charge haven't been checked. In the method's main check, which it missed, singly charged ions' barriers in SiO₂ and As₂Se₃ were about a quarter too low. Six looser comparisons were from 56% too low to 31% too high, and four disputed or doubtful measurements were missed by factors of 2 to 9.", "known_errors": "Cells' barriers scatter by a median 21% of their mean. A missed chain leaves a barrier too high, and a missed site too low. Searched twice as hard from another seed, 11 barriers under 2.8 eV moved by a mean of 7% (37% at worst). Higher ones are usually too high: 11 moved by a mean of 12% (39% at worst), mostly downwards. The RPA, at r²SCAN's structures, differed from 113 full shells' barriers by a mean of 4%, and VASP's r²SCAN from 14 barriers by 1%. In cells four times as large, 9 barriers at charge +1 moved by a mean of 1.4%, and 3 other saddles weren't found again. Real films have rarer and deeper traps, and other defects, than a few small cells do.", "film_alone": {"atoms_in_a_cell": {"Si": 36, "O": 72}, "density_g_per_cm3": 1.97, "r²SCAN_permittivity_at_Γ_as_a_median_of_three_cells": {"static": 3.31, "optical": 1.98}, "gap_at_Γ_eV": {"r²SCAN": 6.48, "r²SCAN+rVV10": 6.36, "PBEsol": 5.73, "HSE06": 7.53, "DD-PBE0": 10.99}}, "definitions": "A cell's barrier is the highest top on the lowest chain of hops found that takes the guest from its lowest site to a site at least 10 Å away, and counts from the lowest site. The search, in r²SCAN, pulled the guest from the low sites in many directions, ran elastic bands between some of them, converged the saddles that mattered, and relaxed to both sides of each. The other methods were run only at the first site and r²SCAN's one or two highest tops, so they can miss their own highest. It's that atom's own barrier, with no field and no other defect. The charge is the whole cell's, and the barrier has no correction for its images. The film's strain energy is that of its atoms as they stand, with the guest taken away, over the untouched film. Its lasting change compares the last site with the first, each emptied and relaxed. Two of the film's atoms count as bonded up to 0.33 Å over their covalent radii's sum, unless both are Si, Ge, B or P and they share two or more N, O or C neighbours. A bond is listed as broken or made only if their distance also changes by over 0.5 Å, and a metal's contacts with metals, Si or Ge aren't listed.", "this_charge's_mean_energy_over_the_stablest_at_mid-gap_eV": {"r²SCAN": 0.47, "HSE06": 0.25}, "methods_spread_percent_of_r²SCAN's": 11, "methods_agree_on_the_cells'_order": true, "rates": {"about": "log₁₀ of the rate a second of such a move, from each method's mean barrier, with an assumed prefactor of 10¹³ a second, no field, and the film and the charge unchanged. An error of 0.2 eV is 1.5 powers of ten at 400 °C.", "100 °C": {"r²SCAN": -9.3, "r²SCAN+rVV10": -8.3, "PBEsol": -7.9, "HSE06": -10.4, "DD-PBE0": -10.2, "r²SCAN's_slowest_and_fastest_cells": [-16.4, -2.2]}, "400 °C": {"r²SCAN": 0.6, "r²SCAN+rVV10": 1.2, "PBEsol": 1.4, "HSE06": 0.0, "DD-PBE0": 0.1, "r²SCAN's_slowest_and_fastest_cells": [-3.3, 4.6]}}, "by_cell": {"cell 1": {"search": "12 paths that a learned potential proposed, 464 pulls (58 of them drawing together atoms of the film that had lost a bond) and 13 bands met 233 sites and 65 converged saddles, in 15,644 force calls, of which the last 4,133 gained little or nothing.", "r²SCAN": {"lowest_site": {"film's_bonds_changed": {"broken": {"Si–O": 2}}, "neighbours_Å": "O 1.68, O 2.38, O 2.43, Si 2.50, O 2.52, O 2.52, Si 2.53", "guest's_Bader_charge_e": 1.41, "cell's_moment_μB": 1.0, "guest's_Hirshfeld_moment_μB": 0.82, "highest_filled_level": {"over_the_film's_valence_edge_eV": 0.85, "share_on_the_guest": 0.68}, "lowest_empty_level": {"over_the_film's_valence_edge_eV": 2.97, "share_on_the_guest": 0.66}, "film's_strain_energy_eV": 10.36, "atoms_within_3.6_Å_of_the_guest_xyz": "O -1.45 0.62 -0.57; O 1.88 -0.99 -1.07; O 1.79 1.45 0.75; Si -1.39 -1.00 1.83; O 1.60 -1.28 1.45; O 0.86 1.80 -1.53; Si -0.45 -2.32 -0.90; Si 2.02 -2.17 0.14; Si 1.55 2.69 -0.35; O -1.98 0.30 2.59; O 0.01 -2.16 -2.48; O 0.81 -3.19 -0.20; Si 1.39 -1.36 -2.67; O -0.47 -1.90 2.86; Si 1.07 -1.48 3.05; O -2.71 -1.84 1.42"}, "highest_top": {"distance_from_the_lowest_site_Å": 4.0, "film's_bonds_changed_since_then": {"broken": {"Si–O": 1}, "made": {"Si–O": 2}}, "neighbours_Å": "O 1.74, O 2.12, O 2.26, Si 2.37, O 2.70", "guest's_Bader_charge_e": 1.17, "cell's_moment_μB": 1.0, "guest's_Hirshfeld_moment_μB": 0.8, "highest_filled_level": {"over_the_film's_valence_edge_eV": 1.46, "share_on_the_guest": 0.66}, "lowest_empty_level": {"over_the_film's_valence_edge_eV": 3.56, "share_on_the_guest": 0.65}, "film's_strain_energy_eV": 8.07, "atoms_within_3.6_Å_of_the_guest_xyz": "O -1.08 1.17 -0.69; O 1.12 -0.90 -1.55; O 0.07 -1.98 1.09; Si -1.46 -1.24 1.41; Si -2.06 -0.20 -1.70; O 2.70 0.09 0.10; Si 0.10 -2.02 -2.32; Si 2.77 -0.57 -1.41; O -1.27 -1.25 -2.68; Si 0.48 -3.38 0.29; O 2.17 0.47 2.63; O -0.05 -3.21 -1.24; O -1.91 2.34 1.75; Si 3.00 1.12 1.40; O -1.84 -0.76 2.89; O -0.17 1.18 3.38; O -2.67 -2.22 0.91"}, "hops": [{"top_eV": 1.34, "neighbours_at_the_top_Å": "O 1.80, O 2.18, O 2.26, Si 2.51, O 2.52, O 2.76", "next_site_eV": 0.06, "neighbours_there_Å": "O 1.85, O 1.88, O 2.17, Si 2.48, Si 2.48, O 2.71", "guest_moves_Å": 0.9, "film's_largest_move_Å": 1.8, "lesser_sites_passed": 1}, {"top_eV": 2.13, "neighbours_at_the_top_Å": "O 1.82, O 2.15, O 2.25, Si 2.28, O 2.33", "next_site_eV": 1.26, "neighbours_there_Å": "O 1.82, O 2.10, O 2.33, Si 2.39", "guest_moves_Å": 2.4, "film's_largest_move_Å": 1.4, "lesser_sites_passed": 3}, {"top_eV": 2.18, "neighbours_at_the_top_Å": "O 1.74, O 2.12, O 2.26, Si 2.37, O 2.70", "next_site_eV": 0.64, "neighbours_there_Å": "O 1.68, O 2.14, O 2.24, Si 2.41, Si 2.56, O 2.88", "guest_moves_Å": 1.5, "film's_largest_move_Å": 2.0, "lesser_sites_passed": 4}, {"top_eV": 2.14, "neighbours_at_the_top_Å": "O 1.74, O 2.07, Si 2.39, O 2.42, O 2.87", "next_site_eV": 0.8, "neighbours_there_Å": "O 1.83, O 2.06, O 2.12, Si 2.40", "guest_moves_Å": 1.1, "film's_largest_move_Å": 1.6}, {"top_eV": 1.24, "neighbours_at_the_top_Å": "O 2.09, O 2.11, O 2.42", "next_site_eV": 0.52, "guest_moves_Å": 4.5, "film's_largest_move_Å": 1.4, "lesser_sites_passed": 13}, {"top_eV": 1.7, "top_is": "the highest point of a pull or a band, as no saddle converged", "neighbours_at_the_top_Å": "O 1.80, O 2.17, Si 2.32, O 2.68", "next_site_eV": 1.37, "neighbours_there_Å": "O 1.80, O 2.07, O 2.30, Si 2.35", "guest_moves_Å": 3.2, "film's_largest_move_Å": 1.2, "lesser_sites_passed": 4}], "film's_bonds_changed_at_the_end": {"broken": {"Si–O": 1}, "made": {"Si–O": 2}}, "lasting_change_in_the_film_eV": 0.0}}}, "doubts": ["Some of these results are doubtful; see the notes after them."], "notes_on_the_results": {"doubts": ["In the single step over the highest top in cell 1, one of the film's atoms moves 1.9 Å, and the guest only 0.3 Å. That may be what frees the guest, or a lower chain may avoid it."]}, "run_times": ["further relaxations at one charge, in r²SCAN at the searches' cutoff, in our DFT code, 2 runs (109 atoms): 152 to 289 s each on one H100.", "a stretch of the search for hops, in r²SCAN at the searches' cutoff, in our DFT code, 3 runs (109 atoms): 1,142 to 4,115 s each on one H100.", "searches for saddles and their ends with a learned potential, and not DFT, 2 runs (109 atoms): 216 to 219 s each on one shared H100.", "saddles from proposed paths, in r²SCAN at the searches' cutoff, in our DFT code (109 atoms): 962 s on one H100.", "single points in r²SCAN, with the search for lower states, in our DFT code, 6 runs (108 to 109 atoms): 158 to 845 s each on 8 vCPUs (AMD EPYC 9755).", "single points in r²SCAN, then r²SCAN+rVV10, then PBEsol, with the search for lower states, in our DFT code, 6 runs (109 atoms): 208 to 294 s each on 8 vCPUs (AMD EPYC 9755).", "single points in HSE06, then DD-PBE0, with the search for lower states, in our DFT code, 6 runs (109 atoms): 26 to 38 s each on one H100.", "relaxations of the film with the guest taken out, in r²SCAN at the searches' cutoff, in our DFT code, 2 runs (108 atoms): 117 to 163 s each on 4 vCPUs (AMD EPYC 9755).", "bands that could complete a lower chain, in r²SCAN at the searches' cutoff, in our DFT code (109 atoms): 57 s on one H100."]}